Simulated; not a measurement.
{"material": "amorphous Y₅₁Si₃₂Zr₁₇ oxide", "family": "amorphous high-κ oxides", "design": {"base": "Y", "second": "Si", "second_percent": 32, "third": "Zr", "third_percent": 17, "fourth": null, "fourth_percent": 0, "nitrogen": 0}, "nominal_atomic_percent": {"O": 63.57, "Si": 11.66, "Y": 18.58, "Zr": 6.19}, "method": "One cell of this glass, which learned potentials quenched from the melt and DFT then relaxed. One cell's values scatter about the glass's. Springs kept the hot anions from pairing. So fast a quench leaves more disorder than a real glass has, and the composition may really crystallise or unmix. VASP then calculated the cells in r²SCAN+rVV10 at one k-point, without spin. A cell counts as relaxed if no force is over 0.15 eV/Å. A learned potential proposes how the ions follow a strain or a field, and directions in which it slides are pinned. That can leave one cell's modulus a fifth too high. The moduli are Voigt's averages, an upper bound. Neighbours are counted within 1.32 times the cation's usual distance to its three nearest anions, and their means are over the cations. The mean bond length averages each kind of bond's median. The formation energy is from the elements' crystals and molecules, whose runs had their own cutoff and k-meshes, with no correction. The electrons' responses are plain r²SCAN's. The spectrum is of independent electrons on a finer mesh, with the empty bands raised by HSE06's shift. Tauc's line is fitted where α is 30,000 to 200,000 per cm, and no gap is given where it ends well below the cells' lowest transitions. The index is at 633 nm, from ε∞ in a finite field, with that spectrum's dispersion.", "check_against_measurements": {"summary": "Against measurements on dense films and bulk glasses of oxides and oxynitrides, this method's mean error, and its root-mean-square error in a change, were: density 1% low and 5% (45 cases); Young's modulus 18% low and 21% (29 cases); index 1% high and 3% (34 cases); dielectric constant κ 3% low and 37% (76 cases); Tauc gap 13% low and 23% (31 cases, and 1 with no value). Over amorphous materials of all sorts, they were 1% high and 2% for 50 bond lengths, and 1% high and 13% for 53 coordination numbers. No formation energy or thermal conductivity was compared.", "properties": {"density": {"bar": "met", "least_change_taken_as_resolved": "12%"}, "Young's modulus": {"bar": "missed, with an error in a change of 21% (23% among films), against a bar of 11% and 64% for predicting no change", "least_change_taken_as_resolved": "26%"}, "refractive index": {"bar": "missed, with an error in a change of 4.1% among films, against a bar of 3.5% and 19% for predicting no change", "least_change_taken_as_resolved": "7%"}, "dielectric constant κ": {"bar": "missed, with an error in a change of 37% (45% among films), against a bar of 15% and 90% for predicting no change", "least_change_taken_as_resolved": "57%"}, "Tauc gap": {"bar": "missed, with an error in a change of 23%, against a bar of 9% and 39% for predicting no change", "least_change_taken_as_resolved": "26%"}, "mean bond length": {"bar": "missed, with an error in a change of 2.7% among films, against a bar of 2% and 22% for predicting no change", "least_change_taken_as_resolved": "4%"}, "mean coordination number": {"bar": "missed, with an error in a change of 13% (15% among films), against a bar of 10% and 69% for predicting no change", "least_change_taken_as_resolved": "17%"}}}, "atoms_in_the_cell": {"O": 61, "Si": 11, "Y": 18, "Zr": 6}, "density_g_per_cm3": 4.5, "youngs_modulus_gpa": 119.039, "mean_coordination": 5.771, "mean_bond_length_angstrom": 2.127, "formation_energy_ev_per_atom": -3.542, "bulk_modulus_gpa": 96.487, "shear_modulus_gpa": 45.983, "failures": [], "structure_from_the_learned_potential": {"cubic_cell_side_angstrom": 10.843, "positions_angstrom": {"O": [[7.123, 0.547, 0.572], [2.396, 9.343, 2.878], [8.031, 2.012, 3.228], [9.775, 2.045, 7.629], [6.807, 4.044, 4.545], [3.32, 8.918, 5.946], [5.688, 8.303, 6.696], [7.67, 6.497, 5.004], [10.657, 9.651, 0.657], [9.947, 1.711, 0.716], [8.276, 5.463, 2.466], [5.303, 10.8, 8.068], [7.794, 5.317, 10.673], [1.076, 5.79, 2.418], [4.806, 10.596, 2.17], [7.999, 10.162, 2.778], [8.917, 3.301, 9.752], [6.298, 3.546, 2.052], [6.334, 7.461, 1.218], [5.613, 4.986, 7.103], [5.912, 10.472, 5.45], [0.721, 6.93, 5.14], [10.383, 3.685, 2.638], [7.637, 9.659, 7.279], [5.456, 1.901, 3.942], [1.375, 3.478, 0.82], [3.791, 7.313, 8.158], [7.987, 9.037, 10.79], [3.579, 1.141, 10.23], [2.561, 8.152, 10.641], [8.555, 0.077, 5.099], [1.563, 0.998, 1.594], [2.885, 4.636, 7.319], [1.013, 1.644, 9.868], [1.302, 3.96, 4.79], [4.227, 5.486, 2.564], [2.01, 10.42, 8.719], [0.613, 1.306, 5.756], [10.267, 5.203, 0.52], [5.672, 2.869, 10.254], [5.124, 9.747, 10.686], [3.172, 1.118, 4.746], [9.483, 8.016, 6.616], [4.01, 6.37, 5.668], [9.568, 4.438, 5.839], [0.992, 7.446, 7.809], [9.744, 9.921, 8.913], [10.283, 0.519, 3.25], [7.81, 1.016, 9.058], [6.535, 7.301, 9.123], [5.976, 8.413, 3.546], [0.589, 9.476, 6.076], [9.499, 7.848, 3.134], [7.391, 3.284, 7.688], [4.082, 3.783, 5.201], [2.495, 1.902, 7.744], [8.294, 5.902, 7.967], [0.52, 4.665, 8.633], [9.756, 7.258, 9.768], [4.184, 5.347, 10.243], [3.172, 2.962, 2.938]], "Si": [[4.161, 7.748, 6.669], [8.708, 0.546, 3.574], [8.466, 2.389, 8.488], [6.06, 9.945, 6.942], [0.282, 7.881, 6.396], [2.368, 1.125, 9.139], [0.715, 1.912, 0.578], [4.19, 4.847, 6.43], [3.967, 2.439, 4.243], [6.651, 2.864, 3.487], [0.43, 4.575, 1.606]], "Y": [[9.887, 5.753, 4.048], [8.437, 3.59, 1.167], [6.249, 6.139, 3.131], [9.764, 10.83, 6.848], [7.754, 8.726, 4.824], [2.272, 0.021, 6.491], [0.242, 9.33, 2.782], [8.623, 7.074, 0.976], [6.256, 4.783, 9.233], [0.728, 8.798, 9.613], [0.737, 3.322, 6.814], [4.311, 9.8, 4.073], [4.766, 7.602, 10.293], [1.034, 2.061, 3.71], [4.246, 3.829, 1.09], [2.318, 5.897, 8.948], [2.534, 5.544, 4.0], [3.061, 10.187, 0.933]], "Zr": [[9.023, 10.749, 10.65], [5.761, 0.862, 9.906], [9.62, 5.219, 9.347], [8.235, 8.034, 8.526], [7.708, 4.848, 6.228], [6.422, 9.55, 1.536]]}}, "structure_relaxed_by_dft": {"cubic_cell_side_angstrom": 10.82, "positions_angstrom": {"O": [[7.106, 0.56, 0.587], [2.395, 9.337, 2.887], [8.033, 2.004, 3.221], [9.754, 2.044, 7.628], [6.802, 4.026, 4.533], [3.326, 8.9, 5.939], [5.702, 8.295, 6.668], [7.64, 6.464, 4.999], [10.588, 9.58, 0.687], [9.928, 1.752, 0.646], [8.259, 5.454, 2.472], [5.273, 10.769, 8.058], [7.775, 5.358, 10.682], [1.019, 5.814, 2.447], [4.797, 10.6, 2.162], [8.013, 10.145, 2.717], [8.76, 3.35, 9.683], [6.275, 3.53, 2.054], [6.309, 7.443, 1.219], [5.591, 4.966, 7.106], [5.91, 10.481, 5.439], [0.737, 6.908, 5.139], [10.355, 3.662, 2.63], [7.635, 9.663, 7.284], [5.462, 1.865, 3.95], [1.401, 3.508, 0.838], [3.791, 7.282, 8.136], [7.93, 9.014, 10.715], [3.588, 1.185, 10.239], [2.55, 8.139, 10.649], [8.567, 0.039, 5.066], [1.55, 0.997, 1.539], [2.845, 4.656, 7.247], [1.046, 1.742, 9.802], [1.295, 3.95, 4.76], [4.194, 5.472, 2.56], [2.025, 10.421, 8.749], [0.617, 1.297, 5.754], [10.237, 5.186, 0.516], [5.688, 2.866, 10.253], [5.101, 9.726, 10.663], [3.164, 1.098, 4.74], [9.464, 7.963, 6.619], [4.043, 6.362, 5.632], [9.556, 4.413, 5.856], [0.997, 7.411, 7.815], [9.756, 9.93, 8.912], [10.287, 0.52, 3.214], [7.785, 0.993, 9.046], [6.502, 7.28, 9.091], [5.973, 8.412, 3.526], [0.596, 9.446, 6.088], [9.439, 7.843, 3.197], [7.318, 3.194, 7.584], [4.08, 3.763, 5.174], [2.566, 1.904, 7.709], [8.238, 5.853, 7.968], [0.518, 4.628, 8.638], [9.732, 7.25, 9.742], [4.185, 5.32, 10.212], [3.186, 2.91, 2.912]], "Si": [[4.173, 7.727, 6.651], [8.711, 0.534, 3.547], [8.406, 2.368, 8.438], [6.06, 9.944, 6.927], [0.287, 7.849, 6.4], [2.401, 1.159, 9.12], [0.724, 1.952, 0.541], [4.185, 4.834, 6.398], [3.971, 2.412, 4.231], [6.643, 2.841, 3.483], [0.418, 4.582, 1.619]], "Y": [[9.853, 5.731, 4.06], [8.397, 3.596, 1.153], [6.215, 6.116, 3.128], [9.756, 10.815, 6.837], [7.759, 8.678, 4.804], [2.281, 0.017, 6.494], [0.241, 9.283, 2.809], [8.606, 7.082, 0.99], [6.277, 4.755, 9.219], [0.724, 8.771, 9.606], [0.736, 3.316, 6.796], [4.316, 9.801, 4.069], [4.751, 7.571, 10.285], [1.046, 2.044, 3.694], [4.221, 3.802, 1.074], [2.323, 5.85, 8.937], [2.513, 5.562, 4.001], [3.051, 10.173, 0.929]], "Zr": [[8.998, 10.723, 10.643], [5.749, 0.864, 9.89], [9.604, 5.222, 9.331], [8.197, 8.025, 8.519], [7.679, 4.82, 6.223], [6.399, 9.534, 1.534]]}}, "run_times": ["melt and quench on the learned potential PET-MAD-S 1.6 (with VASP's single points, to correct its pressure), 6 runs (96 to 99 atoms): 7,235 to 7,735 s each on 4 vCPUs (AMD EPYC).", "r²SCAN+rVV10 relaxation in VASP, 6 runs (96 to 99 atoms): 354 to 882 s each on 16 vCPUs (AMD EPYC).", "r²SCAN response to a field in VASP, 4 runs (96 to 99 atoms): 2,449 to 5,791 s each on 16 vCPUs (AMD EPYC, Intel Xeon).", "r²SCAN+rVV10 force constants in VASP, 4 runs (96 to 99 atoms): 599 to 999 s each on 16 vCPUs (AMD EPYC).", "r²SCAN+rVV10 elastic constants in VASP, 6 runs (96 to 99 atoms): 844 to 7,795 s each on 16 vCPUs (AMD EPYC, Intel Xeon).", "HSE06 levels in VASP, 4 runs (96 to 99 atoms): 170 to 378 s each on 16 vCPUs (AMD EPYC, Intel Xeon).", "r²SCAN optical spectrum in VASP, 4 runs (96 to 99 atoms): 897 to 1,005 s each on 16 vCPUs (AMD EPYC)."]}